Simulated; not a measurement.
{"material": "amorphous B₀.₈Ti₀.₂O₁.₃₇N₀.₁₅ on Si", "family": "amorphous insulators on silicon, germanium and other cubic channels", "design": {"channel": "Si", "host": "B", "guest": "Ti", "share": 0.2, "nitrogen": 0.1}, "what": "one periodic stack of amorphous B₀.₈Ti₀.₂O₁.₃₇N₀.₁₅ and Si(001), with two interfaces", "formula": "Ti11B44N10O89Si88", "method": "A stack is periodic, with two abrupt interfaces on Si(001), and has no native oxide, interlayer, hydrogen or fixed charge. The insulator has just enough extra anions to take the electrons of the faces' cut bonds. The insulator was melted and quenched between the faces by the learned potential PET-MAD, with every mass set to 25 u, under restraints that keep the channel whole, its back bonds free of anions, the anions apart and the film unpolarised. Then r²SCAN relaxed it for up to about eight steps at one k-point, with the channel's inner planes held, and lined up the two sides by the potentials at their atoms. The insulator's edges are medians over 6 cells of the glass alone, which PET-MAD quenched and r²SCAN relaxed. They are from PBE0 with 1/ε∞ of exact exchange, in one snapshot of PET-MAD's zero-point and 300 K vibrations. The channel's edges are HSE06's at r²SCAN's lattice, with the valence edge raised as spin–orbit coupling raises r²SCAN's. The code is our DFT code, but for the channel's lattice and spin–orbit shift and the glass's ε∞, which are VASP's.", "check_against_measurements": {"summary": "This method failed its check, against internal photoemission from one group on 12 channels and photoemission from seven groups on silicon. Between channels, a change in the insulator's conduction edge over the channel's valence edge was 0.68 eV off (root mean square), where 0.5 was allowed and predicting no change gives 0.70. A change of insulator was 0.69 eV off for electrons, against 0.64, and 0.87 for holes, against 0.92. Without silica, both were about twice as far off as predicting no change. Against internal photoemission, the conduction edges of insulators other than silica lay 0.5 eV too low on silicon, on average, and 0.5 eV too high on germanium. Barriers for holes were 0.7 eV too high on average, and Al₂O₃'s and HfO₂'s on silicon 0.9 to 2.3 eV too high. Nine of the alloy channels weren't compared, SiGe among them. The channel's gap, which the barrier for electrons subtracts, is unchecked, as are the density, the permittivity and the bonds.", "properties": {}}, "caveats": ["The potential feels no long-range field, and it sets where the ions near the interface end up, and so the interface's dipole. Melting eight pairs again in r²SCAN moved their mean barriers by up to 0.7 eV, and the standard errors leave that out.", "A stack has a gap if r²SCAN gives it over 0.3 eV at its one k-point. The others are averaged in, and the mean is unsound if they are the majority.", "By our own rule, a cell is partly crystallised if its cations' strongest Bragg peak is over half a perfect crystal's. Glassy ones have 0.15 to 0.4 of it, and some lie between.", "The hybrid's gaps of these glasses can miss those of real films by about 2 eV either way. Silica's is 9.9 eV against a measured 8.9 (Afanas'ev and Stesmans, 2000)."], "this_stack": {"electron_barrier_ev": 1.735, "hole_barrier_ev": 3.932, "r2scan_gap_at_one_k_point_ev": 0.703}, "mean_of_all_stacks": {"electron_barrier_ev": 1.487, "hole_barrier_ev": 4.179, "percent_with_a_gap": 60.0}, "partly_crystallised": false, "strongest_bragg_peak_of_the_cations": 0.149, "mean_atom_of_the_channel_faces": {"bonds_to_insulator_anions": 1.938, "bonds_to_insulator_cations": 0.062, "bonds_along_the_face": 0.0, "share_with_under_four_bonds": 0.062}, "largest_force_left_ev_angstrom": 0.183, "quench_ps": 14.4, "structure_from_learned_potential": {"lattice_angstrom": [[10.88, 0.0, 0.0], [0.0, 10.88, 0.0], [0.0, 0.0, 32.334]], "sites_fractional": [["Si", 0.0417, 0.0595, 0.4222], ["Si", 0.2532, 0.2521, 0.4088], ["Si", 0.9679, 0.4653, 0.4275], ["Si", 0.2911, 0.791, 0.4104], ["Si", 0.4962, 0.9885, 0.4197], ["Si", 0.7623, 0.2581, 0.4201], ["Si", 0.464, 0.4554, 0.4214], ["Si", 0.7522, 0.7453, 0.4206], ["Si", 0.1142, 0.382, 0.3776], ["Si", 0.3831, 0.1193, 0.3748], ["Si", 0.1217, 0.8867, 0.3824], ["Si", 0.3782, 0.6185, 0.3802], ["Si", 0.6198, 0.3687, 0.3792], ["Si", 0.8823, 0.1298, 0.3776], ["Si", 0.6312, 0.8734, 0.3783], ["Si", 0.8762, 0.6147, 0.3814], ["Si", 0.0003, 0.2535, 0.3346], ["Si", 0.25, 0.9982, 0.3358], ["Si", 0.0002, 0.7482, 0.3398], ["Si", 0.246, 0.5033, 0.337], ["Si", 0.5023, 0.249, 0.3348], ["Si", 0.754, 0.0014, 0.337], ["Si", 0.5023, 0.7492, 0.3372], ["Si", 0.7471, 0.4984, 0.3378], ["Si", 0.125, 0.125, 0.2944], ["Si", 0.375, 0.375, 0.2944], ["Si", 0.125, 0.625, 0.2944], ["Si", 0.375, 0.875, 0.2944], ["Si", 0.625, 0.125, 0.2944], ["Si", 0.875, 0.375, 0.2944], ["Si", 0.625, 0.625, 0.2944], ["Si", 0.875, 0.875, 0.2944], ["Si", 0.0, 0.0, 0.2524], ["Si", 0.25, 0.25, 0.2524], ["Si", 0.0, 0.5, 0.2524], ["Si", 0.25, 0.75, 0.2524], ["Si", 0.5, 0.0, 0.2524], ["Si", 0.75, 0.25, 0.2524], ["Si", 0.5, 0.5, 0.2524], ["Si", 0.75, 0.75, 0.2524], ["Si", 0.125, 0.375, 0.2103], ["Si", 0.375, 0.125, 0.2103], ["Si", 0.125, 0.875, 0.2103], ["Si", 0.375, 0.625, 0.2103], ["Si", 0.625, 0.375, 0.2103], ["Si", 0.875, 0.125, 0.2103], ["Si", 0.625, 0.875, 0.2103], ["Si", 0.875, 0.625, 0.2103], ["Si", 0.0, 0.25, 0.1682], ["Si", 0.25, 0.0, 0.1682], ["Si", 0.0, 0.75, 0.1682], ["Si", 0.25, 0.5, 0.1682], ["Si", 0.5, 0.25, 0.1682], ["Si", 0.75, 0.0, 0.1682], ["Si", 0.5, 0.75, 0.1682], ["Si", 0.75, 0.5, 0.1682], ["Si", 0.125, 0.125, 0.1262], ["Si", 0.375, 0.375, 0.1262], ["Si", 0.125, 0.625, 0.1262], ["Si", 0.375, 0.875, 0.1262], ["Si", 0.625, 0.125, 0.1262], ["Si", 0.875, 0.375, 0.1262], ["Si", 0.625, 0.625, 0.1262], ["Si", 0.875, 0.875, 0.1262], ["Si", 0.9998, 0.9982, 0.0842], ["Si", 0.2507, 0.2499, 0.0845], ["Si", 0.998, 0.498, 0.083], ["Si", 0.2462, 0.7539, 0.0834], ["Si", 0.5052, 0.9924, 0.0845], ["Si", 0.7432, 0.2567, 0.0877], ["Si", 0.4985, 0.5016, 0.0825], ["Si", 0.7504, 0.7452, 0.0817], ["Si", 0.1253, 0.3697, 0.0417], ["Si", 0.3779, 0.121, 0.046], ["Si", 0.1169, 0.874, 0.0389], ["Si", 0.3722, 0.629, 0.0415], ["Si", 0.6222, 0.3695, 0.0421], ["Si", 0.8653, 0.1289, 0.0497], ["Si", 0.6213, 0.8636, 0.0388], ["Si", 0.8673, 0.6139, 0.0381], ["Si", 0.9757, 0.2564, 0.0052], ["Si", 0.2706, 0.9875, 0.0034], ["Si", 0.0149, 0.7176, 0.9983], ["Si", 0.2284, 0.5201, 0.0028], ["Si", 0.5223, 0.2165, 0.0034], ["Si", 0.7327, 0.0191, 0.0065], ["Si", 0.4683, 0.7691, 0.995], ["Si", 0.7649, 0.4566, 0.9962], ["O", 0.8083, 0.5402, 0.6557], ["O", 0.0092, 0.163, 0.7442], ["B", 0.621, 0.3329, 0.7093], ["O", 0.3237, 0.1372, 0.807], ["B", 0.089, 0.6271, 0.8638], ["O", 0.7859, 0.4942, 0.8869], ["O", 0.3082, 0.9457, 0.7053], ["B", 0.349, 0.2919, 0.5481], ["O", 0.8158, 0.1738, 0.9262], ["O", 0.096, 0.7482, 0.8523], ["O", 0.2666, 0.7665, 0.9218], ["B", 0.4128, 0.2387, 0.9243], ["O", 0.5212, 0.4026, 0.72], ["O", 0.0924, 0.5014, 0.5396], ["N", 0.4842, 0.7251, 0.9431], ["O", 0.6401, 0.5991, 0.5167], ["O", 0.7839, 0.6931, 0.6023], ["B", 0.0389, 0.5757, 0.7615], ["O", 0.9677, 0.5916, 0.8721], ["O", 0.8234, 0.3294, 0.6375], ["B", 0.5389, 0.8606, 0.8167], ["O", 0.1032, 0.2092, 0.8853], ["Ti", 0.9073, 0.9061, 0.4949], ["O", 0.4428, 0.135, 0.9035], ["O", 0.5693, 0.0451, 0.7578], ["B", 0.8826, 0.9294, 0.7776], ["O", 0.8824, 0.365, 0.9883], ["O", 0.3517, 0.267, 0.506], ["O", 0.7876, 0.1335, 0.8432], ["B", 0.4145, 0.8914, 0.6921], ["O", 0.0298, 0.9446, 0.9123], ["O", 0.5906, 0.5725, 0.7592], ["B", 0.684, 0.9081, 0.5272], ["N", 0.7252, 0.2123, 0.4694], ["Ti", 0.6893, 0.0909, 0.7975], ["O", 0.6254, 0.1147, 0.9892], ["O", 0.389, 0.6312, 0.8823], ["N", 0.002, 0.9741, 0.5516], ["O", 0.5652, 0.89, 0.5398], ["N", 0.6085, 0.2007, 0.7049], ["O", 0.6573, 0.9123, 0.8248], ["B", 0.0658, 0.3226, 0.8964], ["O", 0.7288, 0.0075, 0.5058], ["B", 0.5191, 0.908, 0.579], ["B", 0.0149, 0.5431, 0.5088], ["O", 0.1548, 0.3088, 0.7212], ["O", 0.1256, 0.3905, 0.9265], ["B", 0.9069, 0.4804, 0.8808], ["B", 0.7132, 0.1283, 0.6905], ["O", 0.2115, 0.8724, 0.5514], ["B", 0.2737, 0.902, 0.587], ["O", 0.8324, 0.1568, 0.702], ["O", 0.0384, 0.5229, 0.4676], ["Ti", 0.3856, 0.0649, 0.8524], ["B", 0.6935, 0.8729, 0.8683], ["O", 0.6542, 0.2604, 0.7886], ["N", 0.8622, 0.3615, 0.4449], ["O", 0.4416, 0.2508, 0.5719], ["B", 0.7943, 0.5758, 0.6162], ["B", 0.524, 0.1389, 0.7338], ["O", 0.6521, 0.3209, 0.8961], ["B", 0.3537, 0.6813, 0.71], ["Ti", 0.6951, 0.1489, 0.8874], ["O", 0.564, 0.151, 0.5207], ["Ti", 0.842, 0.8546, 0.9299], ["O", 0.6015, 0.7833, 0.8812], ["O", 0.918, 0.1734, 0.5826], ["N", 0.291, 0.3408, 0.779], ["B", 0.0934, 0.8884, 0.5382], ["O", 0.6036, 0.9428, 0.6081], ["O", 0.5697, 0.055, 0.4554], ["O", 0.4757, 0.3536, 0.8209], ["O", 0.7742, 0.8192, 0.5308], ["O", 0.1557, 0.1554, 0.4326], ["O", 0.0726, 0.8453, 0.6954], ["B", 0.9628, 0.0757, 0.5687], ["O", 0.9631, 0.3708, 0.8789], ["Ti", 0.8052, 0.3136, 0.5809], ["B", 0.8949, 0.1208, 0.7356], ["O", 0.7015, 0.0314, 0.6643], ["O", 0.5173, 0.5041, 0.4661], ["B", 0.1131, 0.7341, 0.7104], ["B", 0.7893, 0.4166, 0.665], ["B", 0.3222, 0.3611, 0.4804], ["B", 0.1876, 0.3815, 0.7544], ["B", 0.8823, 0.1051, 0.9521], ["O", 0.2979, 0.4667, 0.9614], ["O", 0.2397, 0.0587, 0.9602], ["O", 0.3986, 0.8915, 0.5878], ["B", 0.5559, 0.2147, 0.5556], ["O", 0.8194, 0.814, 0.8695], ["O", 0.1239, 0.6185, 0.9881], ["O", 0.9748, 0.0325, 0.4655], ["O", 0.3947, 0.5713, 0.7238], ["O", 0.2549, 0.367, 0.5623], ["O", 0.3489, 0.5251, 0.8203], ["O", 0.1271, 0.4873, 0.7631], ["B", 0.095, 0.2012, 0.7153], ["O", 0.7055, 0.7667, 0.9454], ["O", 0.1207, 0.1252, 0.6828], ["N", 0.0027, 0.155, 0.965], ["O", 0.8435, 0.3338, 0.5232], ["O", 0.4394, 0.9196, 0.832], ["N", 0.8362, 0.9878, 0.9679], ["O", 0.6553, 0.251, 0.5786], ["O", 0.9122, 0.6063, 0.5195], ["B", 0.6051, 0.5894, 0.4768], ["B", 0.5597, 0.2637, 0.8159], ["O", 0.7195, 0.6654, 0.8074], ["B", 0.2021, 0.4438, 0.5336], ["O", 0.6983, 0.9744, 0.8968], ["O", 0.5524, 0.1505, 0.8379], ["O", 0.211, 0.9372, 0.6215], ["B", 0.5984, 0.977, 0.6487], ["O", 0.1865, 0.5527, 0.8669], ["O", 0.0307, 0.6621, 0.7308], ["O", 0.5259, 0.7584, 0.7925], ["B", 0.7088, 0.4196, 0.9116], ["Ti", 0.1612, 0.8578, 0.8907], ["Ti", 0.1719, 0.9674, 0.6751], ["N", 0.8373, 0.0345, 0.7646], ["O", 0.2386, 0.9942, 0.8757], ["O", 0.3705, 0.8821, 0.9923], ["B", 0.6446, 0.112, 0.4882], ["O", 0.7844, 0.4935, 0.5827], ["O", 0.9206, 0.8272, 0.7899], ["O", 0.957, 0.7514, 0.9534], ["O", 0.3229, 0.3161, 0.9084], ["O", 0.2599, 0.4602, 0.4958], ["O", 0.6523, 0.6614, 0.4458], ["O", 0.9566, 0.5865, 0.7933], ["O", 0.6962, 0.465, 0.9515], ["N", 0.3504, 0.3517, 0.4366], ["B", 0.3771, 0.7072, 0.9164], ["B", 0.5993, 0.7554, 0.9225], ["O", 0.4965, 0.9647, 0.6724], ["O", 0.3887, 0.8824, 0.4328], ["O", 0.8444, 0.824, 0.4499], ["B", 0.3101, 0.5724, 0.8565], ["B", 0.3684, 0.4071, 0.8069], ["Ti", 0.7756, 0.6459, 0.5467], ["B", 0.2503, 0.3909, 0.9322], ["Ti", 0.1121, 0.0912, 0.9256], ["B", 0.505, 0.5193, 0.7338], ["O", 0.0515, 0.8205, 0.5047], ["O", 0.438, 0.7695, 0.6983], ["O", 0.728, 0.3937, 0.7005], ["O", 0.4083, 0.1864, 0.7403], ["B", 0.8129, 0.3035, 0.4846], ["O", 0.4608, 0.2695, 0.9617], ["Ti", 0.8689, 0.696, 0.8252], ["B", 0.3404, 0.2149, 0.7742], ["B", 0.6092, 0.6657, 0.786], ["O", 0.2312, 0.6966, 0.7039]]}, "structure_after_r2scan": {"lattice_angstrom": [[10.88, 0.0, 0.0], [0.0, 10.88, 0.0], [0.0, 0.0, 32.334]], "sites_fractional": [["Si", 0.0412, 0.0645, 0.421], ["Si", 0.2533, 0.2525, 0.4088], ["Si", 0.9709, 0.4693, 0.4252], ["Si", 0.2946, 0.7972, 0.4099], ["Si", 0.4978, 0.9934, 0.4193], ["Si", 0.7626, 0.2633, 0.4193], ["Si", 0.4641, 0.4573, 0.4208], ["Si", 0.75, 0.7467, 0.4192], ["Si", 0.1158, 0.3821, 0.3771], ["Si", 0.383, 0.1212, 0.3747], ["Si", 0.1211, 0.8891, 0.3827], ["Si", 0.3784, 0.6205, 0.3804], ["Si", 0.6187, 0.3702, 0.3789], ["Si", 0.8809, 0.1334, 0.3774], ["Si", 0.6306, 0.8765, 0.378], ["Si", 0.8754, 0.6167, 0.3809], ["Si", 0.0005, 0.2544, 0.3342], ["Si", 0.2513, 0.9991, 0.3356], ["Si", 0.0004, 0.7496, 0.3393], ["Si", 0.2471, 0.5041, 0.3366], ["Si", 0.5024, 0.2494, 0.3344], ["Si", 0.755, 0.0025, 0.3366], ["Si", 0.5027, 0.751, 0.3369], ["Si", 0.7472, 0.4989, 0.3372], ["Si", 0.125, 0.125, 0.2944], ["Si", 0.375, 0.375, 0.2944], ["Si", 0.125, 0.625, 0.2944], ["Si", 0.375, 0.875, 0.2944], ["Si", 0.625, 0.125, 0.2944], ["Si", 0.875, 0.375, 0.2944], ["Si", 0.625, 0.625, 0.2944], ["Si", 0.875, 0.875, 0.2944], ["Si", 0.0, 0.0, 0.2524], ["Si", 0.25, 0.25, 0.2524], ["Si", 0.0, 0.5, 0.2524], ["Si", 0.25, 0.75, 0.2524], ["Si", 0.5, 0.0, 0.2524], ["Si", 0.75, 0.25, 0.2524], ["Si", 0.5, 0.5, 0.2524], ["Si", 0.75, 0.75, 0.2524], ["Si", 0.125, 0.375, 0.2103], ["Si", 0.375, 0.125, 0.2103], ["Si", 0.125, 0.875, 0.2103], ["Si", 0.375, 0.625, 0.2103], ["Si", 0.625, 0.375, 0.2103], ["Si", 0.875, 0.125, 0.2103], ["Si", 0.625, 0.875, 0.2103], ["Si", 0.875, 0.625, 0.2103], ["Si", 0.0, 0.25, 0.1682], ["Si", 0.25, 0.0, 0.1682], ["Si", 0.0, 0.75, 0.1682], ["Si", 0.25, 0.5, 0.1682], ["Si", 0.5, 0.25, 0.1682], ["Si", 0.75, 0.0, 0.1682], ["Si", 0.5, 0.75, 0.1682], ["Si", 0.75, 0.5, 0.1682], ["Si", 0.125, 0.125, 0.1262], ["Si", 0.375, 0.375, 0.1262], ["Si", 0.125, 0.625, 0.1262], ["Si", 0.375, 0.875, 0.1262], ["Si", 0.625, 0.125, 0.1262], ["Si", 0.875, 0.375, 0.1262], ["Si", 0.625, 0.625, 0.1262], ["Si", 0.875, 0.875, 0.1262], ["Si", 0.0006, 0.9983, 0.0846], ["Si", 0.2522, 0.2496, 0.085], ["Si", 0.9982, 0.4988, 0.0834], ["Si", 0.2477, 0.7544, 0.0834], ["Si", 0.5054, 0.9931, 0.0844], ["Si", 0.7421, 0.2574, 0.0879], ["Si", 0.4997, 0.5012, 0.083], ["Si", 0.7517, 0.7454, 0.0822], ["Si", 0.1292, 0.3725, 0.0428], ["Si", 0.3797, 0.1238, 0.0456], ["Si", 0.1191, 0.8766, 0.0389], ["Si", 0.378, 0.6316, 0.0418], ["Si", 0.6212, 0.3703, 0.0416], ["Si", 0.8675, 0.131, 0.0509], ["Si", 0.6269, 0.8666, 0.039], ["Si", 0.869, 0.6159, 0.0383], ["Si", 0.9786, 0.2608, 0.0078], ["Si", 0.2746, 0.9879, 0.0038], ["Si", 0.0192, 0.7195, 0.9995], ["Si", 0.2323, 0.5239, 0.0046], ["Si", 0.5237, 0.2167, 0.0022], ["Si", 0.7369, 0.0239, 0.0069], ["Si", 0.4749, 0.773, 0.9955], ["Si", 0.7682, 0.4578, 0.9979], ["O", 0.8171, 0.5546, 0.6527], ["O", 0.0288, 0.18, 0.7409], ["B", 0.6417, 0.3474, 0.7087], ["O", 0.3397, 0.1462, 0.8029], ["B", 0.0974, 0.6295, 0.8643], ["O", 0.7943, 0.4978, 0.8893], ["O", 0.3527, 0.9646, 0.6861], ["B", 0.352, 0.3158, 0.5476], ["O", 0.8377, 0.1757, 0.9254], ["O", 0.1003, 0.7525, 0.8545], ["O", 0.2749, 0.7729, 0.9224], ["B", 0.412, 0.2479, 0.9218], ["O", 0.5435, 0.4163, 0.7212], ["O", 0.0999, 0.5279, 0.5367], ["N", 0.4942, 0.7349, 0.9429], ["O", 0.6386, 0.6013, 0.5165], ["O", 0.782, 0.7034, 0.5986], ["B", 0.0739, 0.604, 0.7604], ["O", 0.9754, 0.5941, 0.8715], ["O", 0.8325, 0.342, 0.6354], ["B", 0.5591, 0.8687, 0.8155], ["O", 0.1162, 0.2159, 0.8868], ["Ti", 0.9056, 0.9126, 0.4917], ["O", 0.4292, 0.144, 0.8996], ["O", 0.59, 0.0579, 0.7547], ["B", 0.9113, 0.9556, 0.779], ["O", 0.8852, 0.3661, 0.9893], ["O", 0.3426, 0.2781, 0.5069], ["O", 0.8062, 0.1396, 0.8417], ["B", 0.4602, 0.9007, 0.6827], ["O", 0.0405, 0.9533, 0.9133], ["O", 0.6249, 0.5787, 0.7609], ["B", 0.6822, 0.9145, 0.5239], ["N", 0.7263, 0.2205, 0.4691], ["Ti", 0.704, 0.101, 0.7959], ["O", 0.6299, 0.1175, 0.9884], ["O", 0.3986, 0.6398, 0.8827], ["N", 0.9972, 0.9775, 0.5484], ["O", 0.5625, 0.895, 0.5358], ["N", 0.6302, 0.2162, 0.7031], ["O", 0.675, 0.9235, 0.8245], ["B", 0.0749, 0.329, 0.8969], ["O", 0.728, 0.017, 0.5049], ["B", 0.5171, 0.9459, 0.5713], ["B", 0.0198, 0.5579, 0.505], ["O", 0.17, 0.332, 0.7201], ["O", 0.1317, 0.3986, 0.9273], ["B", 0.9136, 0.4837, 0.8808], ["B", 0.7356, 0.1543, 0.6839], ["O", 0.2168, 0.8991, 0.5437], ["B", 0.2731, 0.9372, 0.5792], ["O", 0.8533, 0.1675, 0.6986], ["O", 0.0444, 0.5274, 0.4648], ["Ti", 0.3937, 0.0694, 0.8488], ["B", 0.7081, 0.8819, 0.8683], ["O", 0.6653, 0.2693, 0.7899], ["N", 0.8643, 0.3666, 0.4433], ["O", 0.4488, 0.2773, 0.5704], ["B", 0.8016, 0.5878, 0.6128], ["B", 0.5457, 0.1535, 0.7311], ["O", 0.6642, 0.3216, 0.897], ["B", 0.39, 0.7028, 0.712], ["Ti", 0.7179, 0.1545, 0.8865], ["O", 0.5624, 0.1615, 0.52], ["Ti", 0.8525, 0.8597, 0.9308], ["O", 0.6154, 0.7924, 0.8809], ["O", 0.9264, 0.1793, 0.582], ["N", 0.311, 0.3535, 0.7771], ["B", 0.0945, 0.9021, 0.5326], ["O", 0.6026, 0.0041, 0.5959], ["O", 0.5676, 0.0628, 0.4553], ["O", 0.4863, 0.3569, 0.8234], ["O", 0.7709, 0.825, 0.5273], ["O", 0.1562, 0.1571, 0.4332], ["O", 0.1132, 0.8702, 0.6924], ["B", 0.9647, 0.0806, 0.5663], ["O", 0.972, 0.3749, 0.8786], ["Ti", 0.8157, 0.3224, 0.578], ["B", 0.9145, 0.1362, 0.7329], ["O", 0.7229, 0.0842, 0.6493], ["O", 0.5201, 0.5037, 0.4655], ["B", 0.1495, 0.7626, 0.7108], ["B", 0.8025, 0.4313, 0.6625], ["B", 0.3207, 0.3707, 0.4795], ["B", 0.2115, 0.4025, 0.7525], ["B", 0.894, 0.1076, 0.954], ["O", 0.3038, 0.4736, 0.9632], ["O", 0.2478, 0.0555, 0.9592], ["O", 0.3981, 0.9387, 0.5834], ["B", 0.5592, 0.2333, 0.5533], ["O", 0.835, 0.8249, 0.8703], ["O", 0.1277, 0.6205, 0.989], ["O", 0.9686, 0.0429, 0.4639], ["O", 0.4279, 0.593, 0.7268], ["O", 0.2649, 0.3993, 0.5616], ["O", 0.3629, 0.5313, 0.8214], ["O", 0.1603, 0.514, 0.76], ["B", 0.1168, 0.2215, 0.7134], ["O", 0.7152, 0.7739, 0.9458], ["O", 0.152, 0.147, 0.6818], ["N", 0.0128, 0.1582, 0.9686], ["O", 0.8561, 0.3392, 0.5214], ["O", 0.4569, 0.9259, 0.8288], ["N", 0.843, 0.9926, 0.969], ["O", 0.663, 0.2704, 0.5743], ["O", 0.9131, 0.6173, 0.514], ["B", 0.6048, 0.5913, 0.4763], ["B", 0.5723, 0.2692, 0.818], ["O", 0.7543, 0.6856, 0.8055], ["B", 0.2099, 0.4696, 0.5313], ["O", 0.7107, 0.9831, 0.8967], ["O", 0.5685, 0.1548, 0.8389], ["O", 0.2038, 0.9722, 0.6124], ["B", 0.6243, 0.0161, 0.6371], ["O", 0.1971, 0.5582, 0.8669], ["O", 0.0634, 0.694, 0.7308], ["O", 0.553, 0.7641, 0.7921], ["B", 0.7168, 0.4223, 0.9131], ["Ti", 0.1702, 0.8648, 0.8913], ["Ti", 0.2009, 0.9932, 0.6678], ["N", 0.8584, 0.0536, 0.7632], ["O", 0.249, 0.9899, 0.8698], ["O", 0.3757, 0.8841, 0.993], ["B", 0.6449, 0.1215, 0.4876], ["O", 0.7991, 0.5036, 0.5798], ["O", 0.955, 0.8593, 0.7944], ["O", 0.9663, 0.7556, 0.9539], ["O", 0.3318, 0.3366, 0.9069], ["O", 0.267, 0.4771, 0.4932], ["O", 0.6511, 0.6665, 0.4461], ["O", 0.9944, 0.6137, 0.7931], ["O", 0.6996, 0.4659, 0.953], ["N", 0.3505, 0.3536, 0.4362], ["B", 0.3867, 0.7158, 0.9166], ["B", 0.6099, 0.7637, 0.9223], ["O", 0.5591, 0.9575, 0.6666], ["O", 0.3907, 0.8865, 0.4335], ["O", 0.8422, 0.8293, 0.4473], ["B", 0.321, 0.5788, 0.8571], ["B", 0.3839, 0.4149, 0.8075], ["Ti", 0.7775, 0.6524, 0.5429], ["B", 0.2567, 0.4032, 0.9324], ["Ti", 0.117, 0.1001, 0.928], ["B", 0.5346, 0.5331, 0.7356], ["O", 0.0544, 0.8308, 0.5001], ["O", 0.4759, 0.7836, 0.6969], ["O", 0.7487, 0.4085, 0.6997], ["O", 0.429, 0.1994, 0.7376], ["B", 0.8183, 0.3095, 0.483], ["O", 0.4612, 0.2664, 0.9601], ["Ti", 0.9013, 0.7188, 0.8251], ["B", 0.3596, 0.2278, 0.7712], ["B", 0.6416, 0.6769, 0.7858], ["O", 0.2684, 0.7258, 0.7101]]}, "definitions": "The barrier for holes is the channel's valence edge less the insulator's, and that for electrons is the insulator's conduction edge less the channel's. By our own rule, the glass's valence edge passes over one filled level for every 20 anions, which in oxides usually puts it 0.2 to 0.7 eV under the highest, and with nitrogen can put it further. Its conduction edge passes over up to as many empty levels that are spread over fewer than ten atoms.", "run_times": ["r²SCAN and HSE06 on the channel's crystal in our DFT code (8 atoms): 26 s on 16 vCPUs (Intel Xeon).", "melt, quench and vibrations of the glass with PET-MAD, 6 runs (126 atoms): 2,942 to 3,735 s each on 4 vCPUs (AMD EPYC).", "r²SCAN relaxation of the glass in our DFT code, 6 runs (126 atoms): 288 to 784 s each on 16 vCPUs (AMD EPYC, Intel Xeon).", "levels of the glass in our DFT code, once with HSE06 and twice with dielectric-dependent PBE0, 6 runs (126 atoms): 261 to 479 s each on 16 vCPUs (AMD EPYC, Intel Xeon).", "melt and quench of the insulator on the channel with PET-MAD, 10 runs (242 atoms): 743 to 1,336 s each on 16 vCPUs (AMD EPYC, Intel Xeon).", "r²SCAN relaxation of the stack in our DFT code, 10 runs (242 atoms): 150 to 382 s each on 16 vCPUs (AMD EPYC, Intel Xeon)."]}